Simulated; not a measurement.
{"formula": "Ga(SO4)F", "space_group": "C2/c", "property": "Seebeck coefficient against doping and temperature", "of": {"carriers": "electrons"}, "method": {"name": "Boltzmann equation at a constant relaxation time, on r²SCAN's bands with spin–orbit coupling", "program": "The DFT code and BoltzTraP2 26.3.1", "known_error": "In our only tests with gaps over 1 eV in r²SCAN, on three oxides and TiCoSb, whose gaps reach 2.2 eV, it fell short of all 14 measured coefficients, typically by a third."}, "notes": ["BoltzTraP2 interpolated the bands from 154 k-points that symmetry leaves distinct, and misses further points near the edges by about 1 meV.", "Each mass is that of one parabolic band with as many electrons and the same conductivity or Seebeck coefficient.", "The values without an axis are for grains of all orientations side by side. In so low a symmetry the axes are the conductivity's principal ones, which are found anew at each doping and temperature.", "While one sign of carrier conducts, the coefficient depends on how the relaxation time changes with energy, and not on its length. The second set of values has scattering in proportion to the density of states, which in doped crystals missed measurements by more, nearly always falling short, and sometimes had the wrong sign.", "The highest power factor is sought among the dopings of 10¹⁷ to 10²¹ per cm³ that give the coefficient the carriers' own sign, and leave the Fermi level within 0.5 eV of the gap.", "Doping only moves the Fermi level in the static crystal's bands, which is crude at 10²¹ per cm³. Phonon drag and polarons are left out, and whether the crystal can be so doped or so heated isn't calculated.", "The remaining notes are on the crystal's structure and ground state.", "The gap in r²SCAN is typically 20 to 30% too narrow, by our tests."], "caution": "Some of these results are doubtful; see the notes after them.", "values": {"net_doping_per_cm3": [1e+18, 1e+19, 1e+20, 1e+21], "seebeck_coefficient_microvolt_per_K": {"300 K": [-407, -216, -70, null], "600 K": [-497, -302, -127, null], "900 K": [-551, -354, -170, null]}, "seebeck_coefficient_with_scattering_by_density_of_states_microvolt_per_K": {"300 K": [-358, -173, -46, null], "600 K": [-448, -254, -90, null], "900 K": [-500, -304, -126, null]}, "seebeck_coefficient_by_axis_microvolt_per_K": {"best conducting": {"300 K": [-408, -216, -71, null], "600 K": [-499, -303, -128, null], "900 K": [-553, -356, -172, null]}, "second": {"300 K": [-407, -216, -70, null], "600 K": [-497, -302, -127, null], "900 K": [-551, -354, -169, null]}, "third": {"300 K": [-406, -215, -69, null], "600 K": [-495, -300, -125, null], "900 K": [-548, -351, -166, null]}}, "conductivity_over_relaxation_time_1e18_per_ohm_m_s": {"300 K": [0.056, 0.56, 5.4, null], "600 K": [0.054, 0.54, 5.3, null], "900 K": [0.053, 0.53, 5.2, null]}, "conductivity_over_relaxation_time_by_axis_1e18_per_ohm_m_s": {"best conducting": {"300 K": [0.074, 0.73, 7.2, null], "600 K": [0.072, 0.72, 7.1, null], "900 K": [0.071, 0.71, 7.0, null]}, "second": {"300 K": [0.051, 0.51, 4.9, null], "600 K": [0.05, 0.5, 4.8, null], "900 K": [0.048, 0.48, 4.7, null]}, "third": {"300 K": [0.043, 0.42, 4.0, null], "600 K": [0.041, 0.41, 3.9, null], "900 K": [0.039, 0.39, 3.8, null]}}, "fermi_level_above_the_conduction_band_bottom_eV": {"300 K": [-0.06, 0.01, 0.15, null], "600 K": [-0.17, -0.04, 0.13, null], "900 K": [-0.3, -0.12, 0.1, null]}, "conductivity_mass_in_electron_masses": {"300 K": [0.5, 0.51, 0.53, null], "600 K": [0.52, 0.52, 0.53, null], "900 K": [0.53, 0.53, 0.55, null]}, "seebeck_mass_in_electron_masses": {"300 K": [0.51, 0.51, 0.52, null], "600 K": [0.52, 0.52, 0.52, null], "900 K": [0.52, 0.52, 0.53, null]}, "highest_power_factor_over_relaxation_time_1e10_W_per_m_K2_s": {"300 K": 3.0, "600 K": 8.5, "900 K": 15}, "doping_at_that_power_factor_per_cm3": {"300 K": 3e+19, "600 K": 9e+19, "900 K": 2e+20}, "seebeck_coefficient_at_that_power_factor_microvolt_per_K": {"300 K": -130, "600 K": -132, "900 K": -136}, "gap_of_these_bands_eV": 4.97}, "structure": {"cell": {"a": 7.17, "b": 7.021, "c": 7.179, "beta": 119.77}, "sites": [["Ga", "4c", 0.25, 0.25, 0], ["S", "4e", 0, 0.1336, 0.25], ["O", "8f", 0.0986, 0.261, 0.1606], ["O", "8f", 0.1662, 0.0156, 0.4229], ["F", "4e", 0, 0.6639, 0.25]], "relaxed_in": "r²SCAN", "starting_structure": "a calculated one, made by putting other elements into a structure from the Materials Project or the Crystallography Open Database and relaxing it with the learned potential PET-OMat"}, "ground_state": {"method": "r²SCAN", "program": "dft", "energy_above_hull_meV_per_atom": 0, "magnetic_order": "none"}, "notes_on_the_results": {"notes": ["The bands have a gap of 4.97 eV, against a gap of 4.97 eV without spin–orbit coupling.", "Within 0.3 eV of their bottom, the conduction bands have minima at Γ (one valley).", "A null Seebeck coefficient at one doping is where the Fermi level would lie over 0.5 eV beyond the gap, which wasn't calculated."]}, "run_times": {"this_property": ["r²SCAN+SOC single point with band energies, 3 runs (14 atoms, 72 k-points): from 16 s (bands at 42 k-points) to 21 s (bands at 66 k-points) on 16 vCPUs (Intel Xeon), summing to 54 s.", "BoltzTraP2, band interpolation and Boltzmann transport (14 atoms, 7 bands, 154 irreducible k-points): 6 s on 4 vCPUs (Intel Xeon).", "BoltzTraP2, band interpolation and search for valleys (14 atoms, 7 bands, 154 irreducible k-points): 3 s on 4 vCPUs (Intel Xeon).", "Together these used 15 vCPU-minutes."]}}